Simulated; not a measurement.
{"formula": "La2CuZn2", "space_group": "C2/m", "property": "orbital make-up of the electronic states", "method": {"name": "r²SCAN, with Löwdin's projections of the states", "program": "our DFT code", "known_error": "In our tests on 61 crystals, our DFT code and VASP agreed within 0.05 eV on a centre and 1 point on a share nine times in ten, but another choice of orbitals often changes a share by 10 to 60% of itself, and typically moves a centre by 0.1 eV, or by 0.3 for an early metal's d and 0.7 for a metal's p."}, "notes": ["Our DFT code projects the states on free atoms' orbitals, made orthogonal by Löwdin's method, and our own script averages over energy, so counts and shares are approximate.", "A shell's centre is the mean energy of the middle 80% of its filled states, over all its element's atoms, and its marks are the means around their 10% and 90% points. Its count includes its share of the bonds, so a formally empty shell has one too.", "In our tests against measurement (in arXiv:1505.05245 and arXiv:2007.11150), r²SCAN put the d states of Zn and Cd 1.6 to 3.2 eV too high.", "Energies are from the Fermi level, and states are counted down to −12 eV, or −17 for La 5d and Zn 3d. A shell may have gaps between its marks, so its centre is a mean and needn't be a level. Weight in a distant band can pull a mark far out, and the centre too.", "Densities of states are of both spins, and are converged to about 5%, except beside narrow peaks and in dips. Those at the Fermi level are averaged over about 0.1 eV, so beside a steep edge they take in its tail.", "The rest of the states lies in shells that aren't named, such as most elements' outer s, or in no orbital, as between the atoms. Most metals' empty p shells aren't projected on, so their neighbours' counts and shares take in part of that weight.", "The d shell of La is wide enough to take in part of the neighbours' states, so its weight in the filled states and at the Fermi level can be too high.", "The f shell of La is empty in the free atom, so its count is mixed in from other states, and its weight in the filled states and at the Fermi level depends much on the projection."], "values": {"filled_shells": {"La 5d": {"electrons_per_atom": 2.6, "centre_eV": -1.69, "lower_mark_eV": -4.9, "upper_mark_eV": -0.3}, "La 4f": {"electrons_per_atom": 0.2, "centre_eV": -1.24, "lower_mark_eV": -4.3, "upper_mark_eV": -0.1}, "Cu 3d": {"electrons_per_atom": 9.7, "centre_eV": -3.13, "lower_mark_eV": -3.6, "upper_mark_eV": -2.7}, "Zn 3d": {"electrons_per_atom": 9.9, "centre_eV": -7.33, "lower_mark_eV": -7.6, "upper_mark_eV": -7.1}}, "states_at_the_fermi_level_per_eV_per_atom": 0.72, "mean_states_per_eV_per_atom_in_ranges_from_the_fermi_level": {"−1.5 to 0 eV": 0.67, "−0.3 to 0 eV": 0.65, "0 to 0.3 eV": 0.82, "0 to 1.5 eV": 0.89}, "shares_at_the_fermi_level_percent": {"La 5d": 60, "La 4f": 7, "Cu 3d": 3, "Zn 3d": 1, "the rest": 30}, "states_at_the_fermi_level_per_eV_per_atom_of_its_element": {"La 5d": 1.07, "La 4f": 0.13, "Cu 3d": 0.094, "Zn 3d": 0.012}}, "structure": {"cell": {"a": 10.121, "b": 4.656, "c": 11.032, "beta": 116.94}, "sites": [["La", "4i", 0.0172, 0, 0.3377], ["La", "4i", 0.2113, 0, 0.1127], ["Cu", "4i", 0.2735, 0, 0.6482], ["Zn", "4i", 0.3525, 0, 0.4413], ["Zn", "4i", 0.4876, 0, 0.8825]], "relaxed_in": "r²SCAN", "starting_structure": "a calculated one from the Alexandria database"}, "ground_state": {"method": "r²SCAN", "program": "our DFT code", "energy_above_hull_meV_per_atom": 18, "magnetic_order": "none"}, "notes_on_the_results": {"notes": ["Within 1.5 eV of the Fermi level the density of states, per eV and atom and averaged over about 0.1 eV, is highest (1.05) at the upper end of that range. Within 1.5 eV of the Fermi level it is lowest (0.41) at the lower end of that range."]}, "run_times": {"this_property": ["Our DFT code, r²SCAN single point with density of states (10 atoms, 9×9×9 k-mesh, 16×16×16 k-mesh for the density of states): 1.9 min on 16 vCPUs (AMD EPYC)."]}}